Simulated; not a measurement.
{"what": "Modifying a surface, as before an etch: added I, on bare InP(110)", "coverage": "4 I atoms in the cell, which is 2.7 per nm², or 2/3 for each (1×1) cell of the unreconstructed face", "series": "The coverage changes, through 2, 4, 6, 8, 12, 16 and 18 in the cell.", "method": "Plane-wave PAW DFT in our DFT code, with a smooth cutoff centred on 570 eV, a Γ-centred 3×3 mesh, a dipole correction, and Gaussian smearing of 0.02 eV, extrapolated to zero. Slabs and gases were relaxed in r²SCAN+rVV10. RPBE, rev-vdW-DF2 and HSE06 are single points on the r²SCAN+rVV10 structures and lattice, and of those only rev-vdW-DF2 has dispersion. The cell keeps the untreated lattice, so a modified layer can be strained. Energies have no zero-point, thermal or spin–orbit terms, and none is a barrier. Each slab's energy had a search for lower electronic states, spin-polarised ones included (a lighter one in HSE06). Each gas is the lowest of a few shapes, in each functional's own lowest spin, which needn't be the measured ground state.", "starting_surface": "In₃₀P₃₀, over 147.0 Å². The slab was cut from the bulk crystal, with 5 atomic layers and a bare, relaxed back. The lowest 2 are held.", "search": "Basin hopping with short anneals, on the learned potentials PET-MAD-XS and PET-MAD-S (1.6), which have no spin, tried 4,731 structures, with the added atoms on the surface, in its bonds and beneath it. From the lowest, 200 more were tried on another learned potential. The lowest structures at a neighbouring coverage (after a further search) and with other added elements were also tried here, first on a learned potential. The surface's own atoms could move, but none was added or lost. A structure didn't count if a molecule had come off, if two like added atoms had bonded, if one lay among the held atoms, or if it stood over 6 Å above the starting top. DFT calculated 19 of them and relaxed 11, with PET-MAD-S choosing the optimiser's steps. The lowest in this cell needn't be the real surface's form, nor one that it can reach.", "known_errors": "This kind's check against measurements passed for structures, and missed for energies and levels. In r²SCAN+rVV10, 25 bond lengths of adatoms on metals, Si and Ge were off by a mean 1.3% (0.03 Å), and the commonest site was right in all 30 layers, though for I on Ni(100) the lowest structure was a rebuilt one, and not the measured overlayer. It overbound H, O, Cl and I on metals by a mean 12% of the bond to the free atom (0.41 eV in 14 cases, against a mark of 8%), and by 28% in the four with a halogen. On those 14, rev-vdW-DF2 erred by 12% and RPBE by 5%. They take the lowest calculated coverage, which can be below the measured one. In r²SCAN+rVV10, eight changes of a work function, ionisation energy or electron affinity were off by a mean 38% (0.51 eV, against a mark of 25%), and 11 of 12 measured signs were right. The largest error was 87% (2.6 eV), for O on diamond, where the search found a rebuilt layer that the real surface needn't have. No binding energy was checked on a semiconductor. Against nine measured enthalpies of reactions among main-group gases, the bare electronic energies were off by a mean 2% (0.16 eV) in r²SCAN+rVV10, 8% in RPBE, 5% in rev-vdW-DF2 and 2% in HSE06. Against four of tungsten's fluorides, which also lack spin–orbit coupling, r²SCAN+rVV10 overbound by a mean 7% (0.9 eV). Removal energies haven't been checked against measurements, and aren't etch rates. They can jump by several eV between coverages, with how well the hole heals. Of about 1,600 whose remaining atoms another calculation also reached, a fifth were over 10% lower with the rest in its lowest known form. RPBE's removal energies can be far below the others'. In one test each on Si, TiN and HfO₂, relaxing the slabs in RPBE at its own volume raised them by 1, 5 and 19% (up to 0.65 eV), which closed under a fifth of that difference. A second search, twice as hard and from another seed, ended over 0.05 eV a cell above or below the first in 3 of 78 plain overlayers, and in 33 of 76 rebuilt layers. Those 33 differed by a median 3% of the mean reaction energy (0.04 eV), and four by over 10%. On the same structures and one k-point, VASP differed from our DFT code by a mean 0.7% in both 173 reaction energies (0.01 eV) and 100 removal energies (0.03 eV). Lower structures can still have been missed. A rebuilt layer's shift of levels depends on the structure that its search ended in, which all the methods share. In 76 such layers a second search moved it by a mean 22% (0.24 eV) in r²SCAN+rVV10, and by up to 2 eV, with a change of sign. It moved 78 plain overlayers' shifts by a mean 4%, and seven of those by 0.05 to 0.5 eV.", "lowest_structure_in_r²SCAN+rVV10": "Back bonds broken in the cell: 4. Added atoms that lie beneath a neighbour: 0. Atoms other than H, N, O, S and halogens that lie over 1.2 Å from the starting places that they best match: 1 In (up to 3.5 Å; 1 lifted by over 1.5 Å, and at most 1.8) and 1 P (up to 3.2 Å). New bonds among the surface's own atoms: 2 P–P and 1 In–P.", "reaction_energies_eV (negative is downhill)": [{"reaction": "1/2 I₂(g) → I(surface)", "mean_from_the_starting_surface": {"r²SCAN+rVV10": -1.45, "RPBE": -0.92, "rev-vdW-DF2": -1.32, "HSE06": -1.17}, "methods_on_its_sign": "they agree", "mean_from_2_to_4_in_the_cell": {"r²SCAN+rVV10": -1.7, "RPBE": -1.14, "rev-vdW-DF2": -1.55, "HSE06": -1.42}}, {"reaction": "I(g) → I(surface)", "mean_from_the_starting_surface": {"r²SCAN+rVV10": -2.49, "RPBE": -1.92, "rev-vdW-DF2": -2.43, "HSE06": -2.21}, "methods_on_its_sign": "they agree"}, {"reaction": "HI(g) → I(surface) + 1/2 H₂(g)", "mean_from_the_starting_surface": {"r²SCAN+rVV10": -1.4, "RPBE": -0.89, "rev-vdW-DF2": -1.31, "HSE06": -1.1}, "methods_on_its_sign": "they agree"}], "taking_off_an_atom": {"about": "The energy to take one atom of the surface into the gas, alone or with ligands from within 5 Å. PET-MAD-S ranked up to 12 unlike atoms that have enough within that reach, mostly with only their own and the nearest others, and DFT relaxed what the easiest of those left behind. That had no further search, so each value is an upper bound on its reaction's energy in this cell. A lone atom was taken from a modified site. Bonds and moves are net changes, since a like atom can drop into the hole. Only these products were tried.", "from_this_surface": [{"leaves_as": "InI(g)", "its_unpaired_electrons_in_r²SCAN+rVV10": 0, "energy_eV": {"r²SCAN+rVV10": 2.72, "RPBE": 1.43, "rev-vdW-DF2": 2.15, "HSE06": 2.28}, "methods_on_the_sign": "they agree", "bonds_cut": {"In–P": 2, "In–I": 1}, "its_ligands": "It had 1 of its 1 ligand already.", "atoms_tried": 11, "largest_move_of_the_rest_Å": 0.6}, {"leaves_as": "InI₃(g)", "its_unpaired_electrons_in_r²SCAN+rVV10": 0, "energy_eV": {"r²SCAN+rVV10": 5.12, "RPBE": 2.74, "rev-vdW-DF2": 4.5, "HSE06": 4.13}, "methods_on_the_sign": "they agree", "bonds_cut": {"In–P": 2, "In–I": 3}, "net_bonds_gained_by_the_rest": {"In–P": 1}, "its_ligands": "It had 2 of its 3 ligands, and took 1 from other atoms.", "atoms_tried": 1, "largest_move_of_the_rest_Å": 1.27, "with_the_rest_in_its_lowest_known_form": {"about": "Another calculation reached a lower structure of the remaining atoms, by taking InI off the surface with added I (2 in the cell). Getting there from this one may take several hops, which weren't calculated.", "energy_eV": {"r²SCAN+rVV10": 3.84, "RPBE": 1.95, "rev-vdW-DF2": 3.35, "HSE06": 2.97}}}, {"leaves_as": "PI₃(g)", "its_unpaired_electrons_in_r²SCAN+rVV10": 0, "energy_eV": {"r²SCAN+rVV10": 4.93, "RPBE": 3.02, "rev-vdW-DF2": 4.18, "HSE06": 4.14}, "methods_on_the_sign": "they agree", "bonds_cut": {"P–P": 2, "In–P": 1, "In–I": 4}, "net_bonds_gained_by_the_rest": {"In–P": 1}, "its_ligands": "It had none of its 3 ligands, and took 3 from other atoms.", "atoms_tried": 2, "largest_move_of_the_rest_Å": 1.99}], "from_the_starting_surface": [{"leaves_as": "In(g)", "its_unpaired_electrons_in_r²SCAN+rVV10": 1, "energy_eV": {"r²SCAN+rVV10": 5.54, "RPBE": 4.17, "rev-vdW-DF2": 4.62, "HSE06": 5.3}, "methods_on_the_sign": "they agree", "bonds_cut": {"In–P": 3}, "net_bonds_gained_by_the_rest": {"P–P": 2, "In–P": -2}, "atoms_tried": 2, "largest_move_of_the_rest_Å": 1.55, "with_the_rest_in_its_lowest_known_form": {"about": "Another calculation reached a lower structure of the remaining atoms, by taking InO off the surface with added O (1 in the cell). Getting there from this one may take several hops, which weren't calculated.", "energy_eV": {"r²SCAN+rVV10": 5.02, "RPBE": 3.9, "rev-vdW-DF2": 4.41, "HSE06": 4.75}}}]}, "the_modified_layer": {"about": "All in r²SCAN+rVV10, as means over each group. For the surface's own atoms, two numbers are the values before and after the modification. Bonds are judged by distance. A back bond joins two of the starting surface's atoms, other than H and terminal groups, and counts as broken once it's 25% longer or another atom has gone into it. ICOHP (more negative for a stronger covalent bond, and not a bond energy) and the bond order ICOBI come from our DFT code's own, still provisional projection, and compare only between bonds of the same elements. Bader's charges are left out where their basins are in doubt. Löwdin's depend on the projection, and show only trends.", "added_atoms": [{"atoms": "2 I, bonded to 2 In", "height_over_those_Å": 1.53, "Bader_charge_e": -0.43, "Löwdin_charge_e": 0.01, "I–In": {"length_Å": 2.887, "range_Å": [2.83, 2.98], "ICOHP_eV": -3.32, "ICOBI": 0.61}}, {"atoms": "2 I, bonded to 1 In", "height_over_those_Å": 2.19, "Bader_charge_e": -0.44, "Löwdin_charge_e": -0.16, "I–In": {"length_Å": 2.697, "ICOHP_eV": -5.06, "ICOBI": 0.95}}], "lowest_and_highest_added_atom_over_the_starting_top_Å": [0.16, 3.33], "mean_distance_to_the_nearest_like_added_atom_Å": {"I": 4.36}, "the_surface's_atoms": [{"atoms": "2 In, bonded to 1 I of the added atoms", "rise_Å": 0.02, "Bader_charge_e": [0.9, 0.96], "change_of_Löwdin_charge_e": -0.06, "back_bonds_an_atom": {"before": 3.5, "kept": 3.0, "broken": 0.5}, "kept_back_bonds": {"to": "P", "length_Å": [2.538, 2.531], "ICOHP_eV": [-4.62, -4.57], "ICOBI": [0.831, 0.81]}}, {"atoms": "1 In, bonded to 2 I of the added atoms", "rise_Å": 0.49, "Bader_charge_e": [0.87, 1.0], "change_of_Löwdin_charge_e": -0.11, "back_bonds_an_atom": {"before": 3.0, "kept": 2.0, "broken": 1.0}, "kept_back_bonds": {"to": "P", "length_Å": [2.514, 2.532], "ICOHP_eV": [-4.81, -4.56], "ICOBI": [0.883, 0.827]}}, {"atoms": "1 lifted In, bonded to 2 I of the added atoms", "rise_Å": 1.76, "Bader_charge_e": [0.87, 1.02], "change_of_Löwdin_charge_e": -0.11, "back_bonds_an_atom": {"before": 3.0, "kept": 1.0, "broken": 2.0, "new": {"P": 1.0}}, "kept_back_bonds": {"to": "P", "length_Å": [2.509, 2.602], "ICOHP_eV": [-5.07, -4.09], "ICOBI": [0.967, 0.78]}}], "broken_back_bonds_in_the_cell": 4}, "levels_eV": {"about": "The edges are the highest filled and lowest empty levels on the mesh, from the vacuum over the top face. The whole slab's are often states of its untreated back, so the upper half's take only levels with a third or more of their weight above about the starting slab's middle, and can jump by 1 eV or more as a level crosses that share. They are a thin slab's, which may be surface states, and aren't the bulk's ionisation energy or electron affinity.", "edges": {"r²SCAN+rVV10": {"before": {"whole_slab": [-5.41, -4.01], "upper_half": [-5.41, -4.01]}, "after": {"whole_slab": [-5.94, -4.61], "upper_half": [-5.94, -4.61]}}, "HSE06": {"before": {"whole_slab": [-5.6, -3.83], "upper_half": [-5.6, -3.83]}, "after": {"whole_slab": [-6.19, -4.48], "upper_half": [-6.19, -4.48]}}}, "rise_of_the_vacuum_level_over_the_held_atoms'_potential": {"r²SCAN+rVV10": 0.7, "RPBE": 0.69, "rev-vdW-DF2": 0.65, "HSE06": 0.76}}, "other_structures": {"others_that_r²SCAN+rVV10_relaxed_to_within_0.01_to_0.2_eV_a_cell": 4, "some_with_other_sites_or_bonds (which needn't be the next lowest)": [{"r²SCAN+rVV10_energy_above_this_one_eV_a_cell": 0.28, "added_atoms": "3 I bonded to 2 In; 1 I bonded to 1 In. Broken bonds of the surface's own: 4. New ones: 3."}, {"r²SCAN+rVV10_energy_above_this_one_eV_a_cell": 0.96, "added_atoms": "2 I bonded to 1 In; 2 I bonded to 1 P. Broken bonds of the surface's own: 0."}]}, "structure": {"about": "Relaxed in r²SCAN+rVV10, in Cartesian Å, and without its 36 deepest atoms.", "cell": [[12.486, 0.0, 0.0], [0.0, 11.772, 0.0], [0.0, 0.0, 28.0]], "added": ["I 0.14 8.73 14.11", "I 8.48 10.31 12.78", "I 4.05 10.31 12.73", "I 10.14 2.04 10.94"], "others": ["In 1.44 9.52 11.89", "P 10.40 7.55 10.84", "P 6.10 1.74 10.82", "P 6.27 7.56 10.81", "P 1.80 1.22 10.62", "In 7.93 0.07 10.62", "P 2.05 7.39 10.51", "P 0.31 11.37 10.46", "In 4.12 0.25 10.40", "In 8.33 6.31 10.13", "In 4.30 6.24 10.10", "In 12.34 6.23 10.07", "In 10.45 8.89 8.63", "In 1.97 2.73 8.57", "In 6.18 2.86 8.57", "In 6.30 8.84 8.55", "P 8.36 10.38 8.55", "P 4.04 4.31 8.51", "P 0.15 10.30 8.51", "P 4.22 10.30 8.49", "P 8.20 4.46 8.42", "P 12.48 4.37 8.42", "In 2.18 8.78 8.33", "In 10.30 3.09 8.32"]}, "run_times": ["r²SCAN+rVV10 relaxation of the starting surface in our DFT code, with other functionals' single points (60 atoms): 1,436 s on 16 vCPUs (AMD EPYC 9755).", "r²SCAN+rVV10 relaxations of a gas in our DFT code, with other functionals' single points, 8 runs (1 to 4 atoms): 29 to 745 s each on 8 vCPUs (AMD EPYC, AMD EPYC 9755).", "relaxations with the treatment undone, on the learned potential PET-MAD-S (1.6): 26 s on 16 vCPUs (Intel Xeon Platinum 8488C).", "r²SCAN+rVV10 relaxations of the surfaces that products leave behind, in our DFT code, with other functionals' single points (59 atoms): 3,367 s on 16 vCPUs (AMD EPYC).", "HSE06 single points in our DFT code, from r²SCAN+rVV10's states (59 atoms): 3,872 s on 32 vCPUs (AMD EPYC 9755).", "basin hopping on the learned potentials PET-MAD-XS and PET-MAD-S (1.6), 4 runs (64 atoms): 590 to 727 s each on 16 vCPUs (AMD EPYC, Intel Xeon).", "random changes to structures, with no calculation: 4 s on 4 vCPUs (Intel Xeon).", "relaxations with a learned potential, and not DFT, 3 runs (64 atoms): 1 to 27 s each on one shared H100.", "r²SCAN+rVV10 relaxations of a coverage's candidates in our DFT code, with other functionals' single points (64 atoms): 8,100 s on 16 vCPUs (Intel Xeon).", "r²SCAN+rVV10 relaxations of the surfaces that products leave behind, in our DFT code, with other functionals' single points (60 atoms): 6,611 s on 32 vCPUs (AMD EPYC 9755).", "HSE06 single points in our DFT code, from r²SCAN+rVV10's states (64 atoms): 143 s on one H100."]}